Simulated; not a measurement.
{"formula": "Sr2MgSi2O7", "space_group": "P-42_1m", "property": "pair of antisites", "of": {"defect": "Mg and Si on each other's sites", "charge": 0}, "method": {"name": "r²SCAN supercell, relaxed in a fixed cell", "program": "dft", "known_error": "It wasn't checked against measurement; in our tests larger cells changed it by up to 0.52 eV, and may change it by more where the two atoms aren't neighbours or leave their sites."}, "notes": ["Two nearby atoms of unlike elements, from among Mg, Si and Sr, were exchanged in a supercell of 96 atoms that repeats every 11.3 Å, and all atoms were relaxed in the fixed cell.", "Only the neutral defect was calculated, though in a crystal with a gap a charged one may cost less.", "The remaining notes are on the crystal's structure and ground state.", "The gap in r²SCAN is typically 20 to 30% too narrow, by our tests."], "caution": "The crystal's structure or ground state is in some doubt; see the notes after the results.", "structure": {"cell": {"a": 8.013, "c": 5.163}, "sites": [["Sr", "4e", 0.1653, 0.6653, 0.492], ["Mg", "2a", 0, 0, 0], ["Si", "4e", 0.3613, 0.8613, 0.0561], ["O", "2c", 0, 0.5, 0.8369], ["O", "4e", 0.3601, 0.8601, 0.7454], ["O", "8f", 0.0794, 0.1899, 0.8019]], "relaxed_in": "r²SCAN", "starting_structure": "a measured one from the Crystallography Open Database"}, "values": {"energy_to_exchange_two_nearby_atoms_eV": 2.79}, "ground_state": {"method": "r²SCAN", "program": "dft", "energy_above_hull_meV_per_atom": 0, "magnetic_order": "none"}, "notes_on_the_results": {"notes": ["The cheapest pair is Mg–Si (3.11 Å), whose exchange takes 2.79 eV.", "The mean distance to the atoms that were nearest to each site goes from 1.94 to 1.65 Å with Si on Mg's site (4 O) and from 1.63 to 1.93 Å with Mg on Si's site (4 O, which end at 1.87 to 2.04 Å). The distances that shorten by 0.4 Å or more, to under 3.6 Å, are 4 O–O from 3.10 to 2.65 Å and 2 O–O from 3.30 to 2.76 Å.", "The crystal's gap in r²SCAN is 5.26 eV, and the swap leaves 4.0 electrons in it, about 0.3 eV above the valence band, and 8.0 electrons in it, about 0.8 eV above the valence band. Further filled levels lie up to about 0.2 eV above the valence band.", "A learned potential (PET-OMat) gave DFT its first guesses, and found no other low minimum by pushing the atoms around this pair, leaving aside any in which it goes back. Also relaxed: Mg–Sr (3.98 Å), 0.16 eV higher; Mg–Sr (3.92 Å) from its first guess, 0.21 eV higher; Mg–Sr (3.92 Å) from a pushed guess, 0.44 eV higher. Further pairs were relaxed only with that potential, which puts Si–Sr (3.38 Å) and Si–Sr (3.16 Å) higher, though it can misrank them.", "The remaining notes are on the crystal's structure and ground state.", "Learned potentials relaxed some other structures of this formula and put them higher, and DFT didn't calculate them, so one may still be lower."]}, "run_times": {"this_property": ["The learned potential PET-OMat, relaxations of a supercell with an antisite pair (96 atoms, 5 defect positions): 3.5 min on 16 vCPUs (AMD EPYC).", "r²SCAN relaxation in a fixed cell, 5 runs (96 atoms, 9 k-points): from 35 s (5 steps) to 63 s (6 steps) on 16 vCPUs (AMD EPYC), summing to 4.1 min.", "r²SCAN single point, 9 runs (96 atoms): from 44 s (16 k-points) to 60 s (9 k-points, spin-polarised) on 16 vCPUs (AMD EPYC), summing to 8.0 min.", "r²SCAN single point, 2 runs (24 atoms): 15 s (36 k-points) and 19 s (64 k-points) on 4 vCPUs (AMD EPYC).", "Together these used 4.2 vCPU-hours.", "Its runs, timed or not, include those on the perfect crystal."]}}